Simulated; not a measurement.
{"film": "amorphous SiOₓ with x = 1.5", "guest": "Cd", "method": "Plane-wave PAW DFT in our DFT code, at Γ, in fixed periodic cells with one added atom of the guest. Many starts were proposed by a learned potential, and r²SCAN found every structure here, with a cutoff of 330 eV, coarse grids and a held total spin. Energies are single points at those structures, with a free spin and the program's search for lower electronic states, in r²SCAN, r²SCAN+rVV10 and PBEsol at 570 eV, and in HSE06 and DD-PBE0 at 510 eV. (The cutoffs are smooth, and the program's warnings quote their upper ends, 10% higher.) Another method may prefer another site, spin or path than r²SCAN's. DD-PBE0 is PBE0 with 1/ε∞ of exact exchange, here 0.39. A full shell with a wide gap was tested for a magnetic state only in r²SCAN. There is no spin–orbit coupling, and no thermal or zero-point term. A cell's highest filled and lowest empty Kohn–Sham levels are given where they lie at the guest, shifted for its images, which can put them outside the gap.", "cells": "The film is modelled by 5 periodic cells, with no surface, which were chosen from 12 for a low energy and a wide gap. Each was built from chosen groups, with no dangling bond, by Wooten, Winer and Weaire's bond switching on our own rough springs, at a chosen 2.2 g/cm³, so its chemistry is assumed, and a deposited film has more defects. The learned potential PET-MAD-S 1.6 then relaxed each, with or without a brief anneal, and kept whichever of 60 or more local disturbances lowered it, and r²SCAN+rVV10 relaxed it to zero stress. This record uses 2 of them.", "check_against_measurements": "We found no measured energy of solution or charge level to check these against. Ten ions' bonds in silica, two silicate glasses and As₂Se₃ were a mean of 3.7% from those in X-ray absorption, and mostly too long, which missed our mark of 3%. The measured ions have compensating charges nearby, which these lack, and six are in a glass of another composition.", "known_errors": "Cells scatter by a median 0.14 eV, and in 10 trials another seed's first search moved the stablest energy by a mean of 0.15 eV (each about 6% of a typical one), and at worst by 0.65 eV. In cells four times as large, 9 energies at charge +1 moved by a mean of 0.02 eV (about 1%), 16 at +2 by 0.10 eV (2%), and 10 at higher charges by 0.25 eV (5%), and at worst by 0.53 eV. About a tenth of charged sites have a potential that is centred away from the guest, and can be further off. VASP's r²SCAN, at the same structures, differed from 21 energies of solution by a mean of 0.04 eV (1.5%). A search twice as hard found a site over 0.1 eV lower for 16 of 81 charges, and ended that much higher for 3. Real films have rarer and deeper sites, and other defects, than a few small cells do, and their density may differ.", "film_alone": {"atoms_in_a_cell": {"Si": 44, "O": 66}, "density_g_per_cm3": 2.22, "r²SCAN_permittivity_at_Γ_as_a_median_of_three_cells": {"static": 4.45, "optical": 2.58}, "gap_at_Γ_eV": {"r²SCAN": 3.25, "r²SCAN+rVV10": 3.2, "PBEsol": 2.83, "HSE06": 4.02, "DD-PBE0": 5.84}}, "definitions": "An energy of solution is that of moving one atom from its own crystal (hcp Cd, relaxed in each semilocal method on a dense mesh), or from the vacuum, to the lowest site found in a cell. Any electrons go to or from the middle of that method's gap. A real contact sets another Fermi level, and each eV higher adds the charge × 1 eV, so a negative energy needn't mean that the metal dissolves. A charge is the whole cell's, and needn't be the guest's oxidation state. Its images are corrected by Kumagai and Oba's scheme. Charges from 0 to +2 were tried. A learned potential relaxed over 100 starts in a cell, in its voids and its bonds, and at each charge r²SCAN relaxed the lowest few and some others. In cell 1 r²SCAN also started from low sites found there for Ca. The guest replaces no atom, so a slow reaction with the film could end lower. A charge has values only if r²SCAN leaves no loose electron, hole or spin in the film in at least half of the cells, though the film's own bonds may take up or give a pair of electrons. A level under 0 or over the gap lies in a band. Two of the film's atoms count as bonded up to 0.33 Å over their covalent radii's sum, unless both are Si, Ge, B or P and they share two or more N, O or C neighbours. A bond is listed as broken or made only if their distance also changes by over 0.5 Å, and a metal's contacts with metals, Si or Ge aren't listed.", "stablest_charge_at_mid-gap": {"r²SCAN": "0", "r²SCAN+rVV10": "0", "PBEsol": "0", "HSE06": "0", "DD-PBE0": "0"}, "its_mean_energy_of_solution_eV": {"from_its_crystal": {"r²SCAN": 0.98, "r²SCAN+rVV10": 0.9, "PBEsol": 1.11}, "from_the_free_atom": {"r²SCAN": -0.09, "r²SCAN+rVV10": -0.43, "PBEsol": -0.08, "HSE06": 0.25, "DD-PBE0": 0.26}}, "mean_charge_levels_over_the_valence_edge_eV": {"r²SCAN": {"+2/0": 0.3}, "r²SCAN+rVV10": {"+2/0": 0.3}, "PBEsol": {"+2/0": 0.12}, "HSE06": {"+2/0": 0.71}, "DD-PBE0": {"+2/0": 1.72}}, "methods_agree_on": {"the_stablest_charge": true, "the_sign_from_its_crystal": true, "the_sign_from_the_free_atom": false}, "by_charge": {"0": {"mean_from_its_crystal_eV": {"r²SCAN": 0.98, "r²SCAN+rVV10": 0.9, "PBEsol": 1.11}, "mean_from_the_free_atom_eV": {"r²SCAN": -0.09, "r²SCAN+rVV10": -0.43, "PBEsol": -0.08, "HSE06": 0.25, "DD-PBE0": 0.26}, "r²SCAN_lowest_sites": {"cell 1": {"from_its_crystal_eV": 0.99, "film's_bonds_changed": "none", "neighbours_Å": "none (the nearest is O at 3.06)", "cell's_moment_μB": 0, "highest_filled_level": {"over_the_film's_valence_edge_eV": 0.74, "share_on_the_guest": 0.71}, "atoms_within_3.6_Å_of_the_guest_xyz": "O -1.82 -1.89 -1.57; O 3.04 0.60 -0.84; O -1.94 1.92 -1.75; O 1.92 -2.50 1.25; O 0.27 2.07 2.68; O 2.40 2.19 1.09; Si -1.36 1.17 -3.09; Si -1.55 -1.17 -3.02"}, "cell 2": {"from_its_crystal_eV": 0.98, "film's_bonds_changed": "none", "neighbours_Å": "none (the nearest is O at 2.93)", "cell's_moment_μB": 0, "atoms_within_3.6_Å_of_the_guest_xyz": "O 2.82 -0.48 -0.61; O -2.10 0.54 2.08; Si -2.31 -1.11 1.92; O -2.86 -1.54 0.42; Si 2.97 -1.07 0.94; O 1.66 -0.48 -2.97; O -1.68 2.41 -1.88; Si 2.30 0.53 2.60; O -3.29 0.44 -1.15; O 1.05 3.25 1.07"}}}, "+1": {"mean_from_its_crystal_eV": {"r²SCAN": 2.55, "r²SCAN+rVV10": 2.45, "PBEsol": 2.71}, "mean_from_the_free_atom_eV": {"r²SCAN": 1.48, "r²SCAN+rVV10": 1.12, "PBEsol": 1.51, "HSE06": 1.83, "DD-PBE0": 1.68}, "r²SCAN_lowest_sites": {"cell 1": {"charge_correction_in_that_eV": 0.34, "film's_bonds_changed": {"broken": {"Si–Si": 1, "Si–O": 1}, "made": {"Si–O": 1}}, "neighbours_Å": "O 2.34, O 2.54, O 2.54, Si 2.82", "cell's_moment_μB": 1.0, "guest's_Hirshfeld_moment_μB": 0.44, "highest_filled_level": {"over_the_film's_valence_edge_eV": 0.48, "share_on_the_guest": 0.41}, "lowest_empty_level": {"over_the_film's_valence_edge_eV": 1.14, "share_on_the_guest": 0.39}, "atoms_within_3.6_Å_of_the_guest_xyz": "O -1.07 0.82 1.91; O 0.85 -2.29 -0.68; O -0.80 2.03 -1.31; Si 2.61 0.04 1.07; Si 2.41 -1.85 -0.43; O -0.18 0.41 -3.18; Si 0.10 1.92 -2.67; Si -0.03 1.60 2.96; Si 1.86 2.20 1.78; Si -2.73 1.05 1.70; O -2.86 1.90 0.32; Si -0.02 -2.96 -1.89; O -1.55 -2.82 -1.41; O -2.74 -2.07 0.81; Si -1.95 2.93 -0.53; O 1.69 2.02 -2.44"}, "cell 2": {"from_its_crystal_eV": 2.58, "charge_correction_in_that_eV": 0.36, "film's_bonds_changed": "none", "neighbours_Å": "O 2.58", "cell's_moment_μB": 1.0, "guest's_Hirshfeld_moment_μB": 0.7, "lowest_empty_level": {"over_the_film's_valence_edge_eV": -0.07, "share_on_the_guest": 0.65}, "atoms_within_3.6_Å_of_the_guest_xyz": "O 1.17 -2.18 0.73; O -0.28 -2.34 -1.36; O -0.34 2.56 -1.10; O 2.08 2.09 -0.26; O 0.34 -0.58 -3.11; O -3.13 0.68 0.61; Si 0.56 -3.29 -0.34; Si 1.21 3.05 -1.28; O -3.02 0.16 -1.95"}}}, "+2": {"mean_from_its_crystal_eV": {"r²SCAN": 3.63, "r²SCAN+rVV10": 3.51, "PBEsol": 3.7}, "mean_from_the_free_atom_eV": {"r²SCAN": 2.56, "r²SCAN+rVV10": 2.18, "PBEsol": 2.51, "HSE06": 2.85, "DD-PBE0": 2.66}, "r²SCAN_lowest_sites": {"cell 1": {"from_its_crystal_eV": 3.77, "charge_correction_in_that_eV": 1.37, "film's_bonds_changed": {"broken": {"Si–Si": 1, "Si–O": 1}, "made": {"Si–O": 1}}, "neighbours_Å": "O 2.25, O 2.30, O 2.39, Si 2.63", "cell's_moment_μB": 0, "lowest_empty_level": {"over_the_film's_valence_edge_eV": 0.24, "share_on_the_guest": 0.3}, "atoms_within_3.6_Å_of_the_guest_xyz": "O -1.22 0.66 1.77; O -0.90 1.72 -1.23; O 0.50 -2.19 -0.81; Si 2.40 -0.12 1.06; Si 2.13 -2.01 -0.50; O -0.35 0.18 -3.13; Si -0.07 1.70 -2.67; Si 1.69 2.09 1.76; Si -0.22 1.44 2.91; O 1.52 1.81 -2.45; Si -2.92 0.85 1.65; Si -2.09 2.72 -0.55; O -3.05 1.71 0.27; O 1.36 3.20 0.62"}, "cell 2": {"from_its_crystal_eV": 3.48, "charge_correction_in_that_eV": 1.1, "film's_bonds_changed": {"broken": {"Si–Si": 1}, "made": {"Si–O": 1}}, "neighbours_Å": "O 2.46, O 2.55, Si 2.60", "cell's_moment_μB": 0, "lowest_empty_level": {"over_the_film's_valence_edge_eV": 1.16, "share_on_the_guest": 0.3}, "atoms_within_3.6_Å_of_the_guest_xyz": "O 1.35 -0.08 -2.06; O 2.53 -0.29 0.18; Si -1.69 -0.49 1.92; Si 2.89 -0.29 -1.43; O -1.01 0.29 -3.08; O -3.00 -1.12 1.15; Si 0.55 0.71 -3.29; O -3.31 0.75 -0.53; Si 2.87 -0.82 1.75; O -2.01 0.92 2.67; O -1.80 2.80 -1.20"}}}}, "doubts": ["Some of these results are doubtful; see the notes after them."], "notes_on_the_results": {"doubts": ["No lower charge than the stablest was tried.", "At charge +1 in cell 1, the film ends 0.75 eV lower in r²SCAN once the guest is taken out again, and that gain isn't counted.", "At charge +2 in cell 1, the film ends 0.75 eV lower in r²SCAN once the guest is taken out again, and that gain isn't counted."]}, "run_times": ["the guest's starting places, by geometry alone, 2 runs: 10 s each on 4 vCPUs (AMD EPYC 9755).", "relaxations with a learned potential, and not DFT, 12 runs (111 atoms): 5 to 29 s each on one shared H100.", "relaxations at each charge, in r²SCAN at the searches' cutoff, in our DFT code, 2 runs (111 atoms): 60 to 76 s each on one H100.", "relaxations at each charge, in r²SCAN at the searches' cutoff, in our DFT code, 3 runs (111 atoms): 109 to 245 s each on 4 vCPUs (AMD EPYC 9755).", "single points in r²SCAN, then r²SCAN+rVV10, then PBEsol, with the search for lower states, in our DFT code, 8 runs (110 to 111 atoms): 56 to 236 s each on 8 vCPUs (AMD EPYC, AMD EPYC 9755).", "single points in HSE06, then DD-PBE0, with the search for lower states, in our DFT code, 2 runs (110 atoms): 13 to 14 s each on one H200.", "relaxations of the film with the guest taken out, in r²SCAN at the searches' cutoff, in our DFT code, 2 runs (110 atoms): 184 to 242 s each on 4 vCPUs (AMD EPYC 9755).", "single points in r²SCAN, with the search for lower states, in our DFT code, 2 runs (110 atoms): 64 to 92 s each on 8 vCPUs (AMD EPYC 9755).", "single points in HSE06, then DD-PBE0, with the search for lower states, in our DFT code, 6 runs (111 atoms): 14 to 22 s each on one H100.", "the free atom in r²SCAN, in our DFT code (1 atoms): 21 s on 8 vCPUs (AMD EPYC).", "the free atom in r²SCAN+rVV10, in our DFT code (1 atoms): 33 s on 8 vCPUs (AMD EPYC).", "the free atom in PBEsol, in our DFT code (1 atoms): 8 s on 8 vCPUs (AMD EPYC).", "the free atom in HSE06, in our DFT code (1 atoms): 29 s on 8 vCPUs (AMD EPYC).", "the free atom in DD-PBE0, in our DFT code (1 atoms): 57 s on 8 vCPUs (AMD EPYC 9755).", "the guest's own crystal, relaxed in r²SCAN, in our DFT code (2 atoms): 21 s on 8 vCPUs (AMD EPYC).", "the guest's own crystal, relaxed in r²SCAN+rVV10, in our DFT code (2 atoms): 26 s on 8 vCPUs (AMD EPYC).", "the guest's own crystal, relaxed in PBEsol, in our DFT code (2 atoms): 16 s on 8 vCPUs (AMD EPYC)."]}